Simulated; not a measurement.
{"formula": "Ag3AsO4", "space_group": "P-43n", "property": "band gap", "method": {"name": "HSE06, without phonons or spin–orbit coupling, but for the values that name the coupling", "program": "dft", "known_error": "In our tests on 80 compounds of Cu or Ag, HSE06 missed the measured gap by 0.35 eV on average, and was usually too narrow."}, "notes": ["The change that spin–orbit coupling makes to the gap is from HSE06 made self-consistent with it.", "The remaining notes are on the crystal's structure and ground state.", "A real form can lie above another if it is made at high pressure or temperature. DFT can also misrank two forms, as r²SCAN puts rutile above anatase, and hcp Co above bcc."], "caution": "The crystal's structure or ground state is in some doubt; see the notes after the results.", "structure": {"cell": {"a": 6.139}, "sites": [["Ag", "6c", 0.25, 0.5, 0], ["As", "2a", 0, 0, 0], ["O", "8e", 0.1601, 0.1601, 0.1601]], "relaxed_in": "r²SCAN", "starting_structure": "a calculated one from the Materials Project"}, "values": {"band_gap_eV": 1.25, "gap_type": "indirect", "valence_top_at": "M", "conduction_bottom_at": "Γ", "least_direct_gap_eV": 1.38, "least_direct_gap_at": "Γ", "band_gap_with_spin_orbit_eV": 1.23, "least_direct_gap_with_spin_orbit_eV": 1.34}, "measured": ["The measured optical gap is 1.55 eV, from a Tauc plot for direct transitions, at an unstated temperature, by diffuse reflectance, on a powder, taken here to be of the form with space group P-43n (Santos et al., International Journal of Environmental Research and Public Health, 2025).", "A measured optical gap includes the effect of vibrations, which usually narrow it, by as much as 1 eV in the widest gaps. The exciton's binding lowers it too, and only some calculations include that. It can lie above a calculated one where the gap is indirect or forbidden, or where it is read from a Tauc plot, which depends on the kind of transition that is assumed.", "Measured: band gap 1.55 eV (powder, diffuse reflectance).", "Measured: band gap 1.6 eV (powder)."], "ground_state": {"method": "r²SCAN", "program": "dft", "energy_above_hull_meV_per_atom": 9, "band_gap_eV": 0.09, "magnetic_order": "none"}, "notes_on_the_results": {"notes": ["The remaining notes are on the crystal's structure and ground state.", "The crystal lies 9 meV per atom above another structure of this formula, one built by analogy with a form of Ag₃VO₄, in space group C2/c."]}, "run_times": {"this_property": ["HSE06 single point with band energies (16 atoms, 54 k-points, bands at 1 k-point): 45 s on 16 vCPUs (AMD EPYC).", "r²SCAN+SOC single point with band energies (16 atoms, 128 k-points, with a search for the band edges): 3.4 min on 16 vCPUs (AMD EPYC).", "HSE06+SOC single point with band energies (16 atoms, 54 k-points, bands at 1 k-point): 2.1 min on 32 vCPUs (AMD EPYC).", "Together these used 2.3 vCPU-hours."]}}